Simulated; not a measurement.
{"formula": "Rb10Te4Se", "space_group": "I4/m", "property": "electric field gradients and quadrupole couplings", "method": {"name": "r²SCAN+rVV10", "program": "dft", "known_error": "In our tests on 74 crystals, 83 quadrupole couplings of various elements lay typically 10% from the measured ones, and within 25% four times in five, though small ones can be far off."}, "notes": ["The gradients are for atoms at rest. Vzz is the tensor's principal value of largest size. A coupling is the size of eQVzz/h, for the isotope's tabulated quadrupole moment Q (Stone, IAEA, INDC(NDS)-0833, 2021). A site's number counts its element's sites in the structure's order.", "Spin–orbit coupling is left out, which can move the gradients at and beside Te. In our tests it moved some heavy elements' by next to nothing, and Bi's in Bi₂Se₃ by over half.", "The remaining notes are on the crystal's structure and ground state.", "The gap in r²SCAN+rVV10 is typically 20 to 30% too narrow, by our tests.", "With spin–orbit coupling a gap in r²SCAN+rVV10 is usually too narrow, so it needn't be nearer the real one than the gap without."], "caution": "Some of these results are doubtful; see the notes after them.", "structure": {"cell": {"a": 13.238, "c": 8.379}, "sites": [["Rb", "4d", 0, 0.5, 0.25], ["Rb", "16i", 0.0971, 0.194, 0.2416], ["Te", "8h", 0.2022, 0.3993, 0], ["Se", "2a", 0, 0, 0]], "relaxed_in": "r²SCAN+rVV10", "starting_structure": "a calculated one from the Alexandria database"}, "values": {"sites": {"Rb1": {"Vzz_1e21_V_per_m2": 0.29, "asymmetry": 0.0, "Vzz_axis": "along c", "isotope": "87Rb", "quadrupole_coupling_size_MHz": 0.936, "highest_NQR_line_MHz": 0.468}, "Rb2": {"Vzz_1e21_V_per_m2": -0.82, "asymmetry": 0.19, "Vzz_axis": "towards a neighbouring Se", "isotope": "87Rb", "quadrupole_coupling_size_MHz": 2.65, "highest_NQR_line_MHz": 1.33}, "Te": {"Vzz_1e21_V_per_m2": 0.69, "asymmetry": 0.98}, "Se": {"Vzz_1e21_V_per_m2": 0.028, "asymmetry": 0.0}}}, "ground_state": {"method": "r²SCAN+rVV10", "program": "dft", "energy_above_hull_meV_per_atom": 10, "magnetic_order": "none"}, "notes_on_the_results": {"notes": ["Where the asymmetry is near 1, Vzz's sign and axis say little."]}, "run_times": {"this_property": ["r²SCAN+rVV10 single point with electric field gradients (15 atoms, 48 k-points): 1.7 min on 4 vCPUs (Intel Xeon)."]}}